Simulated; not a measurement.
{"formula": "Li2AuSn", "space_group": "F-43m", "property": "optical response and colour of a metal", "method": {"name": "r²SCAN", "program": "dft", "known_error": "In our tests on 21 metals, its reflectance near 633 nm missed the measured one by 4 percentage points in the median, but by 19 to 28 in copper, TiN and AuAl₂, and in an earlier test by 38 in VN."}, "notes": ["The spectrum is that of independent particles, without local fields or spin–orbit coupling. The free electrons' damping isn't calculated, but taken as 0.1 eV. The transitions between bands are smeared by 0.1 eV, and their lifetimes, which would smooth peaks and dips, are left out.", "A reflectance is a flat surface's at normal incidence, and the colour is that of its mirror reflection in daylight. They and ε are means over polarisations. The film is free-standing and has that mean ε, and the sunlight is AM1.5G. The sphere is far smaller than the wavelength, and a value for a range is a mean over photon energy. The dip is the lowest clear local minimum from 390 to 750 nm, and its place is only rough.", "r²SCAN puts the filled d bands of Au too high, so any transitions from them begin too low, in a true metal by some tenths of an eV.", "The lowest plasmon is taken as the first energy at which ε₁ rises through zero with an ε₂ under 2, or under 5 if that zero is sharp. The strongest peak of energy loss can lie far higher."], "values": {"unscreened_plasma_energy_of_free_electrons_eV": 6.81, "lowest_plasmon_eV": 2.27, "interband_onset_eV": null, "width_of_clear_window_above_plasmon_eV": 0.18, "reflectance_percent": {"450 nm": 29, "550 nm": 24, "633 nm": 78, "650 nm": 81}, "permittivity_at_633_nm": {"ε1": -5.2, "ε2": 1.9}, "dip_in_reflectance": {"wavelength_nm": 520, "reflectance_percent": 6}, "interband_ε2": {"0.5 eV": 19, "0.75 eV": 20, "1 eV": 8.8, "1.25 eV": 4.0, "1.5 eV": 2.4, "2 eV": 1.2, "3 eV": 9.8, "5 eV": 7.4}, "plasmonic_quality_−ε1/ε2_at_633_nm": 2.8, "colour_CIELAB": {"L*": 67, "a*": 49, "b*": 14, "C*": 51}, "sunlight_absorbed_by_an_opaque_piece_percent": 31, "daylight_through_a_10_nm_film_percent": 83, "absorption_of_a_small_sphere_in_water_um2_per_um3": {"400 to 700 nm": 30, "700 to 1350 nm": 3.2}, "mean_interband_ε2_from_800_to_2500_nm": 10}, "structure": {"cell": {"a": 6.478}, "sites": [["Li", "4a", 0, 0, 0], ["Li", "4c", 0.25, 0.25, 0.25], ["Au", "4b", 0.5, 0.5, 0.5], ["Sn", "4d", 0.75, 0.75, 0.75]], "relaxed_in": "r²SCAN", "starting_structure": "a measured one from the Crystallography Open Database"}, "ground_state": {"method": "r²SCAN", "program": "dft", "energy_above_hull_meV_per_atom": 0, "magnetic_order": "none"}, "notes_on_the_results": {"notes": ["With the transitions between bands, the lowest plasmon lies at 2.27 eV, where the mean ε₁ rises through zero and ε₂, with the free electrons' part, is 1.3.", "Up to 8 eV, the mean ε₂ of the transitions between bands has a local peak of 14 at 3.9 eV. It is already over 1 at 0.3 eV, the lowest energy that is looked at, so no onset is given. But it falls under 1 higher up. Counting only energies below 5 eV, it stays there longest from 2.17 eV, and that stretch ends at 2.46 eV. It stays under 1 from the plasmon up to 2.46 eV, which is a clear window of 0.18 eV.", "Between 0.5 and 5 eV, a small sphere of it in water absorbs with its most prominent peak at 2.06 eV, where its cross-section for each volume is 134 μm² per μm³ and ε is −3.5 + 1.6i. The sphere's plasmon needs ε₁ near −3.5 and a small ε₂."]}, "run_times": {"this_property": ["r²SCAN single point with independent-particle optics (4 atoms, 1,024 k-points, 21 empty bands): 26 s on 4 vCPUs (AMD EPYC)."]}}